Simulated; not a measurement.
{"formula": "BaPdF4", "space_group": "I4/mcm", "property": "phonon spectrum", "method": {"name": "harmonic phonons by finite displacements in r²SCAN", "program": "The DFT code for the forces and phonopy 4.13 for the interpolation, with our own scripts for the force constants and sums", "known_error": "In our tests of r²SCAN on insulators without moments, the highest optical frequency at Γ, without any longitudinal shift, was typically 1.3% from the measured one (91 crystals) and the entropy at 298 K 1.2% (62), with nine in ten within about 6 and 4%, but one soft polar mode was 30% too low."}, "notes": ["The force constants are from frozen waves at 4 distinct wavevectors, on a superlattice that is at least 12 Å across.", "The LO–TO splitting is from Born charges and ε∞ found by perturbation theory with r²SCAN.", "The optical frequencies at Γ are without the shift of the longitudinal modes.", "The sums over the modes are given whether or not the crystal survives to each temperature, and leave out anharmonicity and thermal expansion.", "An instability between the calculated wavevectors could be missed, as could a weak one to a uniform strain.", "The Debye temperature is that of a Debye spectrum with the same mean frequency, and can lie far from the usual one, which rests on the sound waves.", "The dispersion's lines are in the reciprocal axes of the conventional cell, and run from Γ up to the wave that doubles the primitive cell. A point with * is interpolated, which is least sure for the lowest branches, and can make a real mode imaginary. At ζ = 0 the longitudinal modes have their shift for that direction.", "Wavevectors q are in the reciprocal axes of the conventional cell.", "The remaining notes are on the crystal's structure and ground state.", "In our tests on compounds of Rh, Ir, Pd, Pt or Au with oxygen or a halogen, the gap in r²SCAN was typically 30 to 50% narrower than HSE06's, which may itself be too wide."], "values": {"has_imaginary_modes": false, "highest_frequency_cm-1": 558, "optical_frequencies_at_gamma_cm-1": [58, 75, 75, 84, 84, 91, 122, 122, 129, 129, 131, 182, 192, 192, 192, 198, 210, 213, 229, 229, 231, 236, 264, 264, 292, 431, 431, 480, 481, 483, 483, 505, 505], "highest_longitudinal_frequency_at_gamma_cm-1": 557, "frequencies_at_zone_boundary_cm-1": {"q = (1/2, 1/2, 0)": [34, 49, 52, 65, 70, 74, 75, 83, 88, 98, 109, 120, 146, 148, 191, 192, 198, 202, 215, 218, 221, 231, 233, 235, 243, 246, 262, 285, 418, 454, 480, 483, 495, 500, 501, 519], "q = (1/2, 0, 1/2)": [46, 46, 62, 62, 81, 81, 92, 92, 101, 101, 113, 113, 123, 123, 191, 191, 198, 198, 207, 207, 228, 228, 236, 236, 249, 249, 278, 278, 431, 431, 481, 481, 500, 500, 516, 516], "q = (0, 0, 1)": [49, 49, 60, 61, 61, 82, 82, 95, 95, 96, 114, 116, 135, 135, 175, 202, 202, 207, 219, 220, 226, 234, 234, 236, 244, 258, 262, 262, 422, 422, 493, 493, 493, 496, 504, 558]}, "dispersion_cm-1": {"(ζ, 0, 0)": {"ζ = 0": [0, 0, 0, 58, 75, 75, 84, 91, 92, 122, 129, 129, 131, 140, 182, 192, 192, 192, 197, 210, 213, 229, 230, 231, 236, 264, 292, 297, 431, 431, 480, 481, 483, 505, 505, 526], "ζ = 1/2*": [40, 49, 67, 70, 76, 78, 84, 97, 99, 104, 108, 110, 123, 128, 190, 193, 194, 200, 206, 216, 219, 233, 235, 236, 241, 260, 264, 289, 424, 433, 481, 488, 499, 508, 510, 510], "ζ = 1": [49, 49, 60, 61, 61, 82, 82, 95, 95, 96, 114, 116, 135, 135, 175, 202, 202, 207, 219, 220, 226, 234, 234, 236, 244, 258, 262, 262, 422, 422, 493, 493, 493, 496, 504, 558]}, "(ζ, ζ, 0)": {"ζ = 0": [0, 0, 0, 58, 75, 75, 84, 91, 92, 122, 129, 129, 131, 140, 182, 192, 192, 192, 197, 210, 213, 229, 230, 231, 236, 264, 292, 297, 431, 431, 480, 481, 483, 505, 505, 526], "ζ = 1/4*": [22, 32, 54, 66, 74, 77, 84, 87, 91, 103, 115, 117, 139, 143, 190, 192, 193, 198, 198, 213, 214, 230, 235, 235, 238, 262, 275, 292, 422, 443, 481, 482, 489, 502, 504, 522], "ζ = 1/2": [34, 49, 52, 65, 70, 74, 75, 83, 88, 98, 109, 120, 146, 148, 191, 192, 198, 202, 215, 218, 221, 231, 233, 235, 243, 246, 262, 285, 418, 454, 480, 483, 495, 500, 501, 519]}, "(0, 0, ζ)": {"ζ = 0": [0, 0, 0, 58, 75, 75, 84, 84, 91, 122, 122, 129, 129, 170, 182, 192, 192, 192, 197, 212, 213, 229, 229, 231, 236, 264, 264, 292, 431, 431, 481, 483, 483, 505, 505, 557], "ζ = 1/2*": [30, 30, 60, 65, 76, 76, 78, 78, 94, 107, 107, 133, 133, 153, 178, 197, 197, 201, 207, 214, 222, 232, 232, 233, 234, 262, 262, 281, 425, 425, 484, 489, 489, 503, 506, 557], "ζ = 1": [49, 49, 60, 61, 61, 82, 82, 95, 95, 96, 114, 116, 135, 135, 175, 202, 202, 207, 219, 220, 226, 234, 234, 236, 244, 258, 262, 262, 422, 422, 493, 493, 493, 496, 504, 558]}}, "density_of_states": {"bin_width_cm-1": 40, "percent_of_modes": [2, 14, 16, 7, 9, 20, 8, 2, 0, 0, 5, 0, 15, 2]}, "mean_frequency_cm-1": 229, "mean_frequency_by_element_cm-1": {"Ba": 103, "Pd": 184, "F": 272}, "debye_temperature_of_the_mean_frequency_K": 440, "widest_gap_cm-1": 121, "branch_groups": [{"branches": 28, "range_cm-1": [0, 297], "kinetic_energy_percent": {"F": 61, "Ba": 21, "Pd": 18}}, {"branches": 2, "range_cm-1": [418, 454], "kinetic_energy_percent": {"F": 99}}, {"branches": 6, "range_cm-1": [480, 558], "kinetic_energy_percent": {"F": 82, "Pd": 18}}], "zero_point_energy_meV_per_atom": 42.6, "vibrational_free_energy_meV_per_atom": {"50 K": 42, "100 K": 38, "200 K": 21, "298 K": -6, "600 K": -128, "1000 K": -348}, "vibrational_entropy_J_per_K_mol_atoms": {"50 K": 3.9, "100 K": 10.6, "200 K": 21.9, "298 K": 30.2, "600 K": 46.4, "1000 K": 58.9}, "isochoric_heat_capacity_J_per_K_mol_atoms": {"50 K": 6.6, "100 K": 13.0, "200 K": 19.4, "298 K": 21.9, "600 K": 24.1, "1000 K": 24.6}, "isochoric_specific_heat_at_298_K_J_per_g_K": 0.411, "mean_on_site_force_constant_N_per_m": {"Ba": 109, "Pd": 370, "F": 106}, "rms_displacement_along_one_axis_at_298_K_Å": {"Ba": 0.111, "Pd": 0.103, "F": 0.145}, "rms_displacement_along_one_axis_at_0_K_Å": {"Ba": 0.04, "Pd": 0.039, "F": 0.07}, "rms_displacement_by_axis_at_298_K_Å": {"Ba": {"c": 0.121, "perpendicular to c": 0.106}, "Pd": {"c": 0.098, "perpendicular to c": 0.106}, "F": {"c": 0.144, "perpendicular to c": 0.145}}}, "structure": {"cell": {"a": 6.181, "c": 10.881}, "sites": [["Ba", "4a", 0, 0, 0.25], ["Pd", "4d", 0, 0.5, 0], ["F", "16l", 0.1611, 0.6611, 0.128]], "relaxed_in": "r²SCAN", "starting_structure": "a calculated one from the Materials Project"}, "ground_state": {"method": "r²SCAN", "program": "dft", "energy_above_hull_meV_per_atom": 0, "magnetic_order": "none"}, "notes_on_the_results": {"notes": ["The zone's boundary is listed only where a wave doubles the cell. The softest mode there has 79% of its kinetic energy on Ba and 21% on F, and moves the atoms mostly perpendicular to c."]}, "run_times": {"this_property": ["r²SCAN single point (12 atoms, 128 k-points): 14 s on 4 vCPUs (AMD EPYC).", "r²SCAN single point, 27 runs: from 9 s (12 atoms, 128 k-points) to 29 s (24 atoms, 64 k-points) on 16 vCPUs (AMD EPYC), summing to 8.1 min.", "r²SCAN DFPT permittivity and Born charges with their ground state (12 atoms, 75 k-points, further k-points of its own for the field's response): 9 s on 16 vCPUs (AMD EPYC).", "phonopy, phonon spectrum and thermal properties from given force constants (12 atoms): 5 s on 4 vCPUs (Intel Xeon).", "phonopy, phonon density of states from given force constants (12 atoms): 3 s on 4 vCPUs (Intel Xeon).", "phonopy, phonon dispersion from given force constants (12 atoms): 2 s on 4 vCPUs (Intel Xeon).", "Together these used 2.2 vCPU-hours."]}}